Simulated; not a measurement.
{"formula": "Zn2SeS", "space_group": "P-4m2", "property": "dielectric response", "method": {"name": "r²SCAN perturbation theory, at 0 K", "program": "dft", "known_error": "In our tests against measurements, in r²SCAN, electronic permittivities of main-group and closed-shell compounds were typically 4% too high (65 crystals), and static ones under 20 were 4% off (85, mostly measured at room temperature)."}, "notes": ["The indices and the reflectance, at normal incidence, hold well below the gap and above the vibrations, and the polarisability is by Clausius and Mossotti's relation. A single permittivity is a mean over directions, and the single index and the reflectance follow from the mean electronic permittivity. The principal indices are listed lowest first, and the birefringence is their spread.", "Tensors have x along a and y in the plane of a and b, and a Born tensor is that of the atom at its site's listed position, with a row for each direction of the field.", "The listed frequencies are harmonic, at Γ and transverse, with each degenerate set given once. Stability away from Γ wasn't calculated.", "The static permittivity is for a cell that keeps its shape, so it leaves out any part from a piezoelectric strain.", "The remaining notes are on the crystal's structure and ground state.", "The gap in r²SCAN is typically 20 to 30% too narrow, by our tests."], "caution": "The crystal's structure or ground state is in some doubt; see the notes after the results.", "values": {"static_permittivity": 9.03, "electronic_permittivity": 5.9, "ionic_permittivity": 3.12, "refractive_index": 2.43, "principal_refractive_indices": [2.429, 2.43, 2.43], "birefringence": 0.001, "reflectance_below_the_gap": 0.174, "electronic_polarisability_Å3_per_formula_unit": 12.5, "static_permittivity_tensor": [[9.03, 0, 0], [0, 9.03, 0], [0, 0, 9.03]], "electronic_permittivity_tensor": [[5.9, 0, 0], [0, 5.9, 0], [0, 0, 5.9]], "born_charges_e": [{"site": "Zn", "mean": 2.02, "tensor": [[2.01, 0, 0], [0, 2.03, 0], [0, 0, 2.03]]}, {"site": "Se", "mean": -1.9, "tensor": [[-1.86, 0, 0], [0, -1.86, 0], [0, 0, -1.97]]}, {"site": "S", "mean": -2.15, "tensor": [[-2.18, 0, 0], [0, -2.18, 0], [0, 0, -2.09]]}], "infrared_active_frequencies_cm-1": [82, 210, 214, 280, 286], "permittivity_that_each_adds": [0.01, 0.66, 1.22, 0.85, 0.38], "other_optical_frequencies_cm-1": [205], "highest_polar_longitudinal_frequency_cm-1": 321}, "structure": {"cell": {"a": 3.908, "c": 5.526}, "sites": [["Zn", "2g", 0, 0.5, 0.2629], ["Se", "1a", 0, 0, 0], ["S", "1c", 0.5, 0.5, 0.5]], "relaxed_in": "r²SCAN", "starting_structure": "a calculated one from the Materials Project"}, "ground_state": {"method": "r²SCAN", "program": "dft", "energy_above_hull_meV_per_atom": 10, "magnetic_order": "none"}, "notes_on_the_results": {"notes": ["Of the 3.12 that the ions add to the mean permittivity, 1.22 comes from the vibration at 214 cm⁻¹ (kinetic energy 50% Se and 50% Zn), 0.85 from that at 280 cm⁻¹ (76% S and 21% Zn) and 0.66 from that at 210 cm⁻¹ (63% Se and 37% Zn). The polar vibrations' mean frequency, weighted by what each adds and taken over inverse squares, is 234 cm⁻¹.", "The lowest optical vibration's kinetic energy is 75% Zn and 15% Se, and the highest one's 87% S.", "The remaining notes are on the crystal's structure and ground state.", "Learned potentials relaxed some other structures of this formula and put them higher, and DFT didn't calculate them, so one may still be lower."]}, "run_times": {"this_property": ["r²SCAN DFPT Γ-point phonons, permittivity and Born charges with their ground state (4 atoms, 245 k-points, 800-point k-mesh for the field's response in a reduced basis): 2.5 min on 4 vCPUs (Intel Xeon)."]}}